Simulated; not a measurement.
{"formula": "Hf3O3N2", "space_group": "Cm", "property": "Raman spectrum", "method": {"name": "harmonic modes at Γ, from force constants, Born charges and Raman tensors by perturbation theory in r²SCAN, with Placzek's formula for a powder's areas at 532 nm and 300 K, off resonance", "program": "The DFT code, with our own scripts for the modes, their symmetries and their areas", "known_error": "In our tests on 40 insulators, half of 110 measured Raman lines were met within 1.4%, and nine in ten within 7%; the line of largest area was the one that is measured strongest in 8 of 10 crystals (whose spectra we took from memory), and no efficiency was set against a measured one."}, "notes": ["Strongest means of largest area. Widths aren't calculated, and a narrow line may stand taller.", "Only a few kinds of bond are examined in naming a mode's motion, so it may also stretch others.", "Stability away from Γ wasn't calculated.", "The values leave out spin–orbit coupling.", "The remaining notes are on the crystal's structure and ground state.", "The gap in r²SCAN is typically 20 to 30% too narrow, by our tests."], "caution": "Some of these results are doubtful; see the notes after them.", "structure": {"cell": {"a": 10.465, "b": 4.037, "c": 10.541, "beta": 90.37}, "sites": [["Hf", "2a", 0, 0, 0], ["Hf", "2a", 0.0023, 0, 0.378], ["Hf", "2a", 0.0527, 0, 0.6809], ["Hf", "2a", 0.6686, 0, 0.1891], ["Hf", "2a", 0.7135, 0, 0.5004], ["Hf", "2a", 0.7164, 0, 0.8716], ["O", "2a", 0.1076, 0, 0.1846], ["O", "2a", 0.1689, 0, 0.866], ["O", "2a", 0.8147, 0, 0.3211], ["O", "2a", 0.8191, 0, 0.0563], ["O", "2a", 0.9043, 0, 0.5531], ["O", "2a", 0.9083, 0, 0.8248], ["N", "2a", 0.1591, 0, 0.5114], ["N", "2a", 0.5565, 0, 0.3553], ["N", "2a", 0.5621, 0, 0.0102], ["N", "2a", 0.6225, 0, 0.6931]], "relaxed_in": "r²SCAN", "starting_structure": "a calculated one from the Alexandria database"}, "values": {"lines_allowed_by_symmetry": 45, "strongest_line_cm-1": 679, "strongest_line_percent_of_area": 15, "strongest_line_efficiency_1e-9_per_cm_per_sr": 160, "total_efficiency_1e-9_per_cm_per_sr": 1100, "lines": [{"frequency_cm-1": 90, "symmetry": "A″", "area_percent_of_strongest": "<1", "kinetic_energy_and_motion": "Hf 91%"}, {"frequency_cm-1": 93, "symmetry": "A′", "area_percent_of_strongest": 2, "kinetic_energy_and_motion": "Hf 91%"}, {"frequency_cm-1": 95, "symmetry": "A″", "area_percent_of_strongest": 2, "kinetic_energy_and_motion": "Hf 94%"}, {"frequency_cm-1": 101, "symmetry": "A′", "area_percent_of_strongest": 2, "kinetic_energy_and_motion": "Hf 94%"}, {"frequency_cm-1": 126, "symmetry": "A′", "area_percent_of_strongest": 3, "kinetic_energy_and_motion": "Hf 99%"}, {"frequency_cm-1": 133, "symmetry": "A″", "area_percent_of_strongest": 5, "kinetic_energy_and_motion": "Hf 99%"}, {"frequency_cm-1": 137, "symmetry": "A″", "area_percent_of_strongest": 27, "kinetic_energy_and_motion": "Hf 98%"}, {"frequency_cm-1": 145, "symmetry": "A″", "area_percent_of_strongest": 67, "kinetic_energy_and_motion": "Hf 77%, O 22%"}, {"frequency_cm-1": 148, "symmetry": "A′", "area_percent_of_strongest": 3, "kinetic_energy_and_motion": "Hf 92%"}, {"frequency_cm-1": 156, "symmetry": "A′", "area_percent_of_strongest": 7, "kinetic_energy_and_motion": "Hf 97%"}, {"frequency_cm-1": 162, "symmetry": "A″", "area_percent_of_strongest": 25, "kinetic_energy_and_motion": "O 83%, Hf 16%"}, {"frequency_cm-1": 175, "symmetry": "A′", "area_percent_of_strongest": 7, "kinetic_energy_and_motion": "Hf 92%"}, {"frequency_cm-1": 178, "symmetry": "A′", "area_percent_of_strongest": "<1", "kinetic_energy_and_motion": "Hf 96%"}, {"frequency_cm-1": 201, "symmetry": "A″", "area_percent_of_strongest": 6, "kinetic_energy_and_motion": "O 90%"}, {"frequency_cm-1": 209, "symmetry": "A′", "area_percent_of_strongest": 13, "kinetic_energy_and_motion": "Hf 96%"}, {"frequency_cm-1": 209, "symmetry": "A′", "area_percent_of_strongest": 1, "kinetic_energy_and_motion": "Hf 98%"}, {"frequency_cm-1": 236, "symmetry": "A″", "area_percent_of_strongest": "<1", "kinetic_energy_and_motion": "O 93%"}, {"frequency_cm-1": 246, "symmetry": "A′", "area_percent_of_strongest": 35, "kinetic_energy_and_motion": "Hf 96%"}, {"frequency_cm-1": 255, "symmetry": "A″", "area_percent_of_strongest": "<1", "kinetic_energy_and_motion": "O 94%"}, {"frequency_cm-1": 291, "symmetry": "A′", "area_percent_of_strongest": 2, "kinetic_energy_and_motion": "O 75%; stretches Hf–O"}, {"frequency_cm-1": 315, "symmetry": "A′", "area_percent_of_strongest": 6, "kinetic_energy_and_motion": "O 69%, N 21%; stretches Hf–O"}, {"frequency_cm-1": 337, "symmetry": "A′", "area_percent_of_strongest": 6, "kinetic_energy_and_motion": "O 82%; stretches Hf–O"}, {"frequency_cm-1": 362, "symmetry": "A′", "area_percent_of_strongest": 7, "kinetic_energy_and_motion": "O 75%, N 18%; stretches Hf–O"}, {"frequency_cm-1": 384, "symmetry": "A′", "area_percent_of_strongest": 15, "kinetic_energy_and_motion": "O 77%, N 19%; stretches Hf–O"}, {"frequency_cm-1": 411, "symmetry": "A′", "area_percent_of_strongest": 16, "kinetic_energy_and_motion": "O 92%; stretches Hf–O"}, {"frequency_cm-1": 423, "symmetry": "A′", "area_percent_of_strongest": 26, "kinetic_energy_and_motion": "N 77%, O 18%; stretches Hf–N"}, {"frequency_cm-1": 448, "symmetry": "A″", "area_percent_of_strongest": 4, "kinetic_energy_and_motion": "N 48%, O 45%; stretches Hf–N and Hf–O"}, {"frequency_cm-1": 478, "symmetry": "A′", "area_percent_of_strongest": 19, "kinetic_energy_and_motion": "O 70%, N 27%; stretches Hf–O"}, {"frequency_cm-1": 489, "symmetry": "A′", "area_percent_of_strongest": 5, "kinetic_energy_and_motion": "N 49%, O 48%; stretches Hf–O and Hf–N"}, {"frequency_cm-1": 504, "symmetry": "A″", "area_percent_of_strongest": 15, "kinetic_energy_and_motion": "N 49%, O 48%; stretches Hf–N and Hf–O"}, {"frequency_cm-1": 506, "symmetry": "A′", "area_percent_of_strongest": 20, "kinetic_energy_and_motion": "O 62%, N 35%; stretches Hf–O"}, {"frequency_cm-1": 511, "symmetry": "A′", "area_percent_of_strongest": 38, "kinetic_energy_and_motion": "N 57%, O 40%; stretches Hf–O and Hf–N"}, {"frequency_cm-1": 531, "symmetry": "A′", "area_percent_of_strongest": 87, "kinetic_energy_and_motion": "N 53%, O 46%; stretches Hf–O and Hf–N"}, {"frequency_cm-1": 542, "symmetry": "A″", "area_percent_of_strongest": 9, "kinetic_energy_and_motion": "N 74%, O 23%; stretches Hf–N"}, {"frequency_cm-1": 553, "symmetry": "A′", "area_percent_of_strongest": 4, "kinetic_energy_and_motion": "N 69%, O 29%; stretches Hf–N"}, {"frequency_cm-1": 583, "symmetry": "A′", "area_percent_of_strongest": 26, "kinetic_energy_and_motion": "N 64%, O 34%; stretches Hf–N and Hf–O"}, {"frequency_cm-1": 594, "symmetry": "A′", "area_percent_of_strongest": 5, "kinetic_energy_and_motion": "O 53%, N 46%; stretches Hf–O and Hf–N"}, {"frequency_cm-1": 622, "symmetry": "A″", "area_percent_of_strongest": 5, "kinetic_energy_and_motion": "N 67%, O 32%; stretches Hf–N"}, {"frequency_cm-1": 634, "symmetry": "A′", "area_percent_of_strongest": 5, "kinetic_energy_and_motion": "N 58%, O 38%; stretches Hf–N and Hf–O"}, {"frequency_cm-1": 641, "symmetry": "A″", "area_percent_of_strongest": 13, "kinetic_energy_and_motion": "N 65%, O 34%; stretches Hf–N"}, {"frequency_cm-1": 679, "symmetry": "A″", "area_percent_of_strongest": 100, "kinetic_energy_and_motion": "N 86%; stretches Hf–N"}, {"frequency_cm-1": 679, "symmetry": "A′", "area_percent_of_strongest": 8, "kinetic_energy_and_motion": "N 55%, O 44%; stretches Hf–N and Hf–O"}, {"frequency_cm-1": 713, "symmetry": "A′", "area_percent_of_strongest": 10, "kinetic_energy_and_motion": "O 57%, N 41%; stretches Hf–O"}, {"frequency_cm-1": 734, "symmetry": "A′", "area_percent_of_strongest": 12, "kinetic_energy_and_motion": "O 72%, N 24%; stretches Hf–O"}, {"frequency_cm-1": 752, "symmetry": "A′", "area_percent_of_strongest": 5, "kinetic_energy_and_motion": "O 70%, N 29%; stretches Hf–O"}], "optical_modes_by_where_symmetry_allows_them": {"Raman and infrared": "30A′ + 15A″"}, "mean_electronic_permittivity": 5.04}, "ground_state": {"method": "r²SCAN", "program": "dft", "energy_above_hull_meV_per_atom": 20, "magnetic_order": "none"}, "notes_on_the_results": {"notes": ["The line at 531 cm⁻¹ is 87% as strong as the strongest, so a small error could make them change places.", "In the vibration at 679 cm⁻¹, with the largest move of an atom taken as 0.1 Å, the first-order changes of length include −0.04 to +0.04 Å for Hf–O (1.99 to 2.32 Å long, and changing most at 2.08) and −0.10 to +0.10 Å for Hf–N (2.10 to 2.25 Å long, and changing most at 2.10).", "Polar modes are given at their transverse frequencies, with only the Raman area that is scattered within about 15 cm⁻¹ of those. Their longitudinal and oblique waves scatter at other frequencies, up to 800 cm⁻¹, and are left out of the lines, the total and the shares.", "The remaining notes are on the crystal's structure and ground state.", "The crystal lies 20 meV per atom above another structure of this formula, one from our own calculations in space group Cmc2_1."]}, "run_times": {"this_property": ["r²SCAN DFPT Γ-point phonons, permittivity and Born charges with their ground state (16 atoms, 48 k-points, further k-points of its own for the field's response): 89 s on 16 vCPUs (AMD EPYC).", "r²SCAN DFPT Raman tensors and χ⁽²⁾ with their ground state (16 atoms, 32 k-points, 72-point k-mesh for the density and further k-points of its own for the field's response): 2.9 min on 16 vCPUs (AMD EPYC).", "Together these used 70 vCPU-minutes."]}}